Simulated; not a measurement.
{"formula": "MgZr2O5", "space_group": "Cmcm", "property": "lattice thermal conductivity", "of": {"temperature_K": 600}, "method": {"name": "the phonons' Boltzmann equation with three-phonon, four-phonon and isotope scattering, and wave-like tunnelling between branches, on forces from r²SCAN", "program": "The DFT code, phono3py 4.13 and FourPhonon 1.3, with our own scripts for the force constants", "known_error": "In our test of r²SCAN near 300 K on 7 crystals with such strongly damped phonons, it was typically a factor of 1.4 from the measured value, and mostly too low."}, "notes": ["The crystal is taken as perfectly ordered, and any mixing of its elements on one kind of site, as in a solid solution, would usually lower the conductivity, and greatly if their masses differ widely.", "The conductivity is a mean over directions, for the perfect lattice as it is at 0 K, whether or not that survives to this temperature.", "The force constants were fitted to the forces in 86 randomly displaced supercells, with Born charges found by perturbation theory with r²SCAN.", "The strongest bonds set the cubic forces' share, which says little of a loosely held atom.", "The carriers' medians are weighted by the heat that each mode carries, and that of the free path needn't be the product of the other two. These medians follow whichever modes still carry the heat, so more scattering can raise them.", "Branches are counted from the lowest at each wavevector.", "The phonons' mesh has 550 wavevectors, and a listed mode's share of the heat is that of all its equivalent wavevectors together. The modes nearest Γ also stand for the longer waves that the mesh misses, so their shares, and those of the lowest frequencies, depend on the mesh. The four-phonon rates are sampled at random, so the lifetime and share of a mode that is scattered mostly that way can be far off.", "Tunnelling between branches is in the conductivity, and is left out of the shares of the heat and of the medians.", "The grains' walls are taken to scatter every phonon. The values by axis within one grain have the bulk crystal's tunnelling.", "An element's sites are numbered in the order in which the structure lists them.", "Wavevectors q are in the reciprocal axes of the conventional cell.", "The remaining notes are on the crystal's structure and ground state.", "The gap in r²SCAN is typically 20 to 30% too narrow, by our tests."], "caution": "Some of these results are doubtful; see the notes after them.", "structure": {"cell": {"a": 3.975, "b": 10.375, "c": 10.458}, "sites": [["Mg", "4c", 0, 0.185, 0.25], ["Zr", "8f", 0, 0.1369, 0.5691], ["O", "4c", 0, 0.769, 0.25], ["O", "8f", 0, 0.0486, 0.1138], ["O", "8f", 0, 0.3048, 0.069]], "relaxed_in": "r²SCAN", "starting_structure": "a calculated one from the Open Quantum Materials Database"}, "values": {"conductivity_W_per_m_K": 4.6, "conductivity_by_axis_W_per_m_K": {"a": 5.0, "b": 4.0, "c": 4.8}, "isotopically_pure_conductivity_W_per_m_K": 4.6, "conductivity_in_100_nm_grains_W_per_m_K": 3.2, "conductivity_by_axis_within_one_100_nm_grain_W_per_m_K": {"a": 3.8, "b": 2.9, "c": 3.0}, "frequency_below_which_heat_is_carried_in_100_nm_grains_cm-1": {"50%": 84, "90%": 360}, "percent_of_heat_by_the_lowest_three_branches_in_100_nm_grains": 62, "lattice_thermal_diffusivity_mm2_per_s": 1.6, "isochoric_heat_capacity_MJ_per_m3_K": 2.84, "heat_carriers": {"median_free_path_nm": 30, "median_speed_km_per_s": 3.6, "median_lifetime_ps": 6.7, "percent_of_heat_capacity_that_carries_half_the_heat": 0.45}, "frequency_below_which_heat_is_carried_cm-1": {"50%": 60, "90%": 243}, "percent_of_heat_by_frequency_cm-1": {"0 to 50": 38, "50 to 100": 35, "100 to 150": 10, "150 to 200": 5, "200 to 250": 2, "250 to 300": 2, "300 to 350": 1, "350 to 400": 1, "400 to 450": 1, "over 450": 5}, "percent_of_heat_by_branch": {"1": 31, "2": 29, "3": 14, "4": 5, "5": 4, "6": 1, "7 to 48": 17}, "modes_that_carry_the_most_heat": [{"branch": 2, "at": "q = (0, 0, 1/5)", "equivalent_wavevectors": 2, "frequency_cm-1": 27, "speed_km_per_s": 4.1, "lifetime_ps": 130, "percent_of_heat": 6.7}, {"branch": 1, "at": "q = (0, 1/5, 1/5)", "equivalent_wavevectors": 4, "frequency_cm-1": 32, "speed_km_per_s": 3.7, "lifetime_ps": 64, "percent_of_heat": 4.8}, {"branch": 1, "at": "q = (1/11, 0, 0)", "equivalent_wavevectors": 2, "frequency_cm-1": 22, "speed_km_per_s": 3.1, "lifetime_ps": 110, "percent_of_heat": 4.0}, {"branch": 2, "at": "q = (1/11, 0, 0)", "equivalent_wavevectors": 2, "frequency_cm-1": 32, "speed_km_per_s": 4.0, "lifetime_ps": 61, "percent_of_heat": 3.7}, {"branch": 3, "at": "q = (0, 1/5, 0)", "equivalent_wavevectors": 2, "frequency_cm-1": 50, "speed_km_per_s": 7.7, "lifetime_ps": 16, "percent_of_heat": 2.9}, {"branch": 1, "at": "q = (0, 1/5, 0)", "equivalent_wavevectors": 2, "frequency_cm-1": 17, "speed_km_per_s": 2.7, "lifetime_ps": 130, "percent_of_heat": 2.8}, {"branch": 2, "at": "q = (0, 1/5, 1/5)", "equivalent_wavevectors": 4, "frequency_cm-1": 40, "speed_km_per_s": 4.2, "lifetime_ps": 30, "percent_of_heat": 2.8}, {"branch": 2, "at": "q = (1/11, 1/5, 1/5)", "equivalent_wavevectors": 8, "frequency_cm-1": 48, "speed_km_per_s": 3.9, "lifetime_ps": 12, "percent_of_heat": 1.9}], "heat_capacity_weighted_anharmonic_linewidth_percent_of_frequency": 6.1, "cubic_forces_at_classical_thermal_displacements_percent_of_harmonic": 19, "four_phonon_percent_of_heat_carrying_phonons_scattering": 15, "tunnelling_percent_of_conductivity": 15}, "ground_state": {"method": "r²SCAN", "program": "dft", "energy_above_hull_meV_per_atom": 54, "magnetic_order": "none"}, "notes_on_the_results": {"notes": ["The conductivity would be 16% higher without four-phonon scattering, and unchanged in the relaxation-time approximation.", "Our own correction for the longest sound waves, which phono3py's mesh samples poorly, gives 14% of the conductivity.", "Tunnelling isn't calculated again for the mean values without four-phonon scattering, with one isotope of each element and in grains, but is held at 0.69 W/(m K).", "By the fitted force constants, the lowest optical mode at Γ is 83 cm⁻¹, moving the atoms mostly along b, with 72% of its kinetic energy on Zr and 27% on O (15% on O3 and 11% on O2); and the lowest mode of the waves that double the cell, at q = (0, 0, 1/2), is 54 cm⁻¹, moving the atoms mostly along b, with 67% of its kinetic energy on Zr and 26% on O (12% on O3 and 11% on O2).", "At 600 K its phonons are strongly damped. Heat then also shifts their frequencies, which is left out, and can change the value by a third or more.", "A separate calculation of its harmonic spectrum, by frozen waves, found no imaginary mode at its own wavevectors."]}, "run_times": {"this_property": ["Drawing of randomly displaced supercells: 2 s on 4 vCPUs (AMD EPYC).", "r²SCAN single point, 20 runs: from 15 s (80 atoms, 2 k-points) to 26 s (48 atoms, 2×2×2 k-mesh) on 4 vCPUs (AMD EPYC), summing to 6.8 min.", "r²SCAN single point, 70 runs: from 7 s (80 atoms, 3 k-points) to 27 s (80 atoms, 12 k-points) on 16 vCPUs (AMD EPYC), summing to 15 min.", "r²SCAN DFPT permittivity and Born charges with their ground state (16 atoms, 48 k-points, further k-points of its own for the field's response): 8 s on 16 vCPUs (AMD EPYC).", "phono3py and FourPhonon, phonon Boltzmann transport with three-phonon scattering and randomly sampled four-phonon processes, after a fit of force constants to given forces (16 atoms, 550 three-phonon q-points): 4.6 min on 16 vCPUs (AMD EPYC).", "Together these used 5.8 vCPU-hours."]}}